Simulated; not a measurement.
{"formula": "C21H16NOP", "space_group": "P-1", "property": "relaxed structure and formation energy", "method": {"name": "r²SCAN+rVV10", "program": "dft", "known_error": "On molecular and organic crystals with hydrogen in our tests, none with a Hubbard U, it put 14 formation energies 0.1 eV per atom below their measured enthalpies, and made volumes 5% too small, on average. Its competing phases and elements may have used any of our builds. Put on one zero, their energies agreed within 0.13 meV per atom in nine of ten, but about one magnetic run in fifty ended in another state."}, "notes": ["The hull is built from a list of measured and predicted phases of these elements, in the same method. Most of those were relaxed by a learned potential and then loosely by DFT, which in a few left the potential's cell as it was.", "The formation energy leaves out zero-point energy, which matters with so much hydrogen, and in our tests those of compounds rich in N–H bonds lay 0.06 to 0.19 eV per atom below their measured enthalpies.", "The cohesive energy is relative to free atoms, and not to free molecules.", "An organic compound can lie far above the hull and still keep, since its bonds change only over high barriers.", "The groups are judged by their atoms' distances, and leave out bonds to metals.", "A label such as C1 counts that element's sites, in the structure's order.", "The formation energy is relative to graphite, H₂ molecules, black P (measured enthalpies usually start from red P or else from white P, which lies higher), O₂ molecules and N₂ molecules.", "Our list of phases has no other structure of this formula, so none was compared.", "In a crystal of molecules, the gap in r²SCAN+rVV10 was typically 35 to 45% narrower than by G₀W₀ in our tests."], "structure": {"cell": {"a": 9.019, "b": 9.707, "c": 10.463, "alpha": 116.76, "beta": 94.25, "gamma": 95.57}, "sites": [["C", "2i", 0.0286, 0.4472, 0.2767], ["C", "2i", 0.0417, 0.5783, 0.2561], ["C", "2i", 0.0686, 0.3224, 0.7059], ["C", "2i", 0.0942, 0.5899, 0.6642], ["C", "2i", 0.1152, 0.7245, 0.6418], ["C", "2i", 0.1295, 0.8644, 0.2189], ["C", "2i", 0.1655, 0.7831, 0.0788], ["C", "2i", 0.1785, 0.223, 0.9077], ["C", "2i", 0.1896, 0.355, 0.644], ["C", "2i", 0.1851, 0.1224, 0.9701], ["C", "2i", 0.2029, 0.4879, 0.623], ["C", "2i", 0.2353, 0.7539, 0.5826], ["C", "2i", 0.2453, 0.953, 0.3319], ["C", "2i", 0.2692, 0.3685, 0.9757], ["C", "2i", 0.279, 0.1669, 0.0976], ["C", "2i", 0.3144, 0.7888, 0.053], ["C", "2i", 0.3458, 0.6491, 0.539], ["C", "2i", 0.3643, 0.4126, 0.103], ["C", "2i", 0.3693, 0.3119, 0.164], ["C", "2i", 0.3944, 0.9574, 0.3061], ["C", "2i", 0.4293, 0.8749, 0.1665], ["H", "2i", 0.0316, 0.8032, 0.6714], ["H", "2i", 0.0771, 0.7137, -0.0099], ["H", "2i", 0.1135, 0.3706, 0.2464], ["H", "2i", 0.1377, 0.604, 0.2103], ["H", "2i", 0.1163, 0.0084, 0.9191], ["H", "2i", 0.2176, 0.0176, 0.4406], ["H", "2i", 0.251, 0.8551, 0.5641], ["H", "2i", 0.2761, 0.2798, 0.6126], ["H", "2i", 0.2653, 0.4488, 0.9301], ["H", "2i", 0.282, 0.0889, 0.1455], ["H", "2i", 0.3411, 0.7261, -0.0562], ["H", "2i", 0.403, 0.4469, 0.5368], ["H", "2i", 0.4324, 0.5269, 0.1555], ["H", "2i", 0.4418, 0.3462, 0.2637], ["H", "2i", 0.4822, 0.0288, 0.3949], ["H", "2i", 0.4549, 0.1205, 0.8545], ["P", "2i", 0.0605, 0.1487, 0.7335], ["O", "2i", 0.459, 0.6703, 0.4847], ["N", "2i", 0.3215, 0.5206, 0.5616]], "relaxed_in": "r²SCAN+rVV10", "before_relaxation": {"source": "a measured one from the Crystallography Open Database", "space_group": "P-1", "cell": {"a": 8.866, "b": 9.85, "c": 10.991, "alpha": 115.6, "beta": 96.83, "gamma": 93.94}, "sites": [["C", "2i", 0.0207, 0.4377, 0.2717], ["C", "2i", 0.0288, 0.5632, 0.2477], ["C", "2i", 0.0805, 0.3354, 0.7132], ["C", "2i", 0.0958, 0.5939, 0.6652], ["C", "2i", 0.1115, 0.7228, 0.6368], ["C", "2i", 0.1193, 0.8607, 0.2301], ["C", "2i", 0.1668, 0.782, 0.1045], ["C", "2i", 0.1907, 0.2301, 0.9082], ["C", "2i", 0.1963, 0.3642, 0.6494], ["C", "2i", 0.1979, 0.1259, 0.9632], ["C", "2i", 0.2049, 0.4922, 0.6259], ["C", "2i", 0.2245, 0.7467, 0.5749], ["C", "2i", 0.2284, 0.9596, 0.3416], ["C", "2i", 0.2768, 0.3715, 0.9807], ["C", "2i", 0.2884, 0.165, 0.0875], ["C", "2i", 0.3188, 0.7989, 0.0927], ["C", "2i", 0.3376, 0.6428, 0.5342], ["C", "2i", 0.3681, 0.4098, 0.1049], ["C", "2i", 0.3743, 0.3067, 0.1584], ["C", "2i", 0.3804, 0.975, 0.3278], ["C", "2i", 0.4263, 0.8945, 0.2044], ["H", "2i", 0.039, 0.789, 0.661], ["H", "2i", 0.09, 0.715, 0.029], ["H", "2i", 0.094, 0.37, 0.248], ["H", "2i", 0.108, 0.584, 0.205], ["H", "2i", 0.141, 0.028, 0.912], ["H", "2i", 0.195, 0.018, 0.429], ["H", "2i", 0.235, 0.83, 0.554], ["H", "2i", 0.269, 0.3, 0.621], ["H", "2i", 0.271, 0.439, 0.942], ["H", "2i", 0.294, 0.099, 0.123], ["H", "2i", 0.342, 0.745, 0.008], ["H", "2i", 0.38, 0.459, 0.543], ["H", "2i", 0.425, 0.504, 0.155], ["H", "2i", 0.437, 0.329, 0.243], ["H", "2i", 0.442, 0.039, 0.399], ["H", "2i", 0.475, 0.095, 0.802], ["P", "2i", 0.0765, 0.1621, 0.7377], ["O", "2i", 0.4472, 0.6612, 0.4792], ["N", "2i", 0.3189, 0.5211, 0.5616]]}}, "values": {"formation_energy_eV_per_atom": -0.035, "energy_above_hull_meV_per_atom": 197, "cohesive_energy_eV_per_atom": 5.3, "band_gap_eV": 2.64, "gap_is_direct": false, "least_direct_gap_eV": 2.68, "density_g_per_cm3": 1.36, "volume_Å3_per_atom": 10.09, "magnetic_order": "none", "covalent_groups_of_non_metals_per_formula_unit": {"C21H16NOP": 1}, "dimensions_of_bonding": 0, "is_polar": false, "nearest_neighbours_Å": {"H–N": 1.04, "C–H": 1.08, "C–O": 1.25, "C–C": 1.36, "C–N": 1.37, "C–P": 1.83}, "neighbours": {"C1, C2, C5, C7, C9, C10, C12, C13, C14, C15, C16, C18, C19, C20 and C21": "1 H at 1.08 to 1.09 Å and 2 C at 1.36 to 1.44 Å (C–C–C 120 to 121°)", "C3, C6 and C8": "2 C at 1.39 to 1.41 Å (119 to 120° apart) and 1 P at 1.83 Å", "C4": "3 C (1 at 1.40, 1 at 1.41 and 1 at 1.43 Å)", "C11": "1 N at 1.37 Å and 2 C at 1.40 and 1.41 Å", "C17": "1 O at 1.25 Å, 1 N at 1.37 Å and 1 C at 1.44 Å", "H1, H2, H3, H4, H5, H6, H7, H8, H9, H10, H11, H13, H14, H15 and H16": "1 C at 1.08 to 1.09 Å", "H12": "1 N at 1.04 Å, facing 1 O at 1.73 Å (N–H···O 174°)", "P": "3 C at 1.83 Å", "O": "1 C at 1.25 Å", "N": "1 H at 1.04 Å and 2 C at 1.37 Å (C–N–C 125°)"}, "lowest_mixture_of_other_formulas": [{"formula": "CH4", "space_group": "I-43m", "share_of_atoms": 0.448, "formation_energy_eV_per_atom": -0.258, "structure_is_from": "the Materials Project"}, {"formula": "C", "share_of_atoms": 0.435}, {"formula": "(NH4)4P4O12", "space_group": "Cmce", "share_of_atoms": 0.075, "formation_energy_eV_per_atom": -1.334, "structure_is_from": "the Materials Project"}, {"formula": "PN2H", "space_group": "P2_12_12_1", "share_of_atoms": 0.033, "formation_energy_eV_per_atom": -0.521, "structure_is_from": "the Materials Project"}, {"formula": "P", "share_of_atoms": 0.008}], "energy_above_that_mixture_meV_per_atom": 197}, "measured": ["The calculation began from the structure of COD 4342232 (Sommer et al., Inorganic chemistry, 2015, doi:10.1021/ic502802f)."], "notes_on_the_results": {"notes": ["DFT reaches this structure both by itself and after a learned potential has taken the relaxation's first steps. No distortion of lower symmetry was looked for, except any that an order of spins or orbitals brings, so the crystal may be unstable against one.", "Its volume ends 5% smaller than in the measured structure from which it began. The calculation leaves out thermal and zero-point expansion.", "The strongest bonds, judged by their lengths, form separate C₂₁H₁₆PON groups, and the shortest contact between those is H–O at 1.73 Å. Between atoms other than H it is O–N at 2.76 Å.", "No moments survive from a start with parallel spins.", "The band gap is indirect, from the zone-boundary point k = (0.5, 0, 0) to a point near k = (0.05, 0.14, 0.21). The least direct gap lies at a point near k = (0.27, 0.03, 0). Here k is in the reciprocal axes of the conventional cell."]}, "run_times": {"relaxation_and_ground_state": ["The learned potential PET-MAD, first guess at the structure, which DFT may not use (80 atoms): 66 s on 4 vCPUs (Intel Xeon).", "r²SCAN+rVV10 single point, 2 runs (80 atoms, 12 k-points, spin-polarised): 11 to 16 s each on 16 vCPUs (AMD EPYC).", "r²SCAN+rVV10 relaxation, 5 runs (80 atoms): from 20 s (18 k-points, 2 steps) to 37 s (8 k-points, 15 steps) on 16 vCPUs, summing to 2.1 min.", "r²SCAN+rVV10 single point with band energies, 3 runs (80 atoms, 18 k-points): from 17 s (bands at 46 k-points) to 49 s (bands at 15 k-points) on 16 vCPUs, summing to 89 s.", "Together these used 69 vCPU-minutes."]}}